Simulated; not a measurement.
{"formula": "Ti3SiC2", "space_group": "P6_3/mmc", "property": "dilute substitutional solute", "of": {"solute": "Cr"}, "method": {"name": "r²SCAN supercell, relaxed in a fixed cell and corrected for its strain", "program": "dft", "known_error": "In pure non-magnetic metals, plain r²SCAN missed 22 measured heats of solution by 0.13 eV on average and up to 0.5, 32 changes of volume by 0.6 Å³ and up to 3.8, with transition metals' the worst, and 18 bindings with a vacancy by 0.07 eV and up to 0.2, and all three heats at saturation were 0.3 to 0.7 eV too high; no compound was checked."}, "notes": ["Those differ slightly, which adds to the error of any difference between the runs, and can by itself fail a check.", "One atom of Cr took the place of one of Ti or Si or C in a supercell of 108 atoms that repeats every 9.2 Å, and the atoms were relaxed in the fixed cell. Each of four unlike sites was calculated.", "No site between the atoms was calculated. Each relaxation kept its starting symmetry, so a lower form with less would have been missed. Zero-point motion and the entropy of vibrations are left out.", "An element's sites are numbered in the order in which the structure lists them."], "values": {"replaces": "Ti", "site": ["Ti", "4f", "1/3", "2/3", 0.1349], "heat_of_solution_from_its_element_eV": 0.3, "chemical_potential_of_the_replaced_atom_for_that_heat_from_its_element_eV": -1.5, "heat_of_solution_at_saturation_eV": 0.72, "change_of_volume_Å3_per_solute_atom": -4.0, "solute_moment_μB": 1.8}, "structure": {"cell": {"a": 3.067, "c": 17.68}, "sites": [["Ti", "2a", 0, 0, 0], ["Ti", "4f", "1/3", "2/3", 0.1349], ["Si", "2b", 0, 0, 0.25], ["C", "4f", "1/3", "2/3", 0.5725]], "relaxed_in": "r²SCAN", "starting_structure": "a measured one from the Crystallography Open Database"}, "ground_state": {"method": "r²SCAN", "program": "dft", "energy_above_hull_meV_per_atom": 0, "magnetic_order": "none"}, "notes_on_the_results": {"notes": ["Its heat of solution on Ti2 is 0.30 eV, counted from antiferromagnetic bcc Cr (space group Im-3m). That is for the growth of the host that favours the solute most, with a chemical potential, counted from the element at 0 K, of −1.50 eV for Ti, in equilibrium with solid TiC from the Materials Project and solid SiC from the Materials Project. It would be 0.91 eV on Ti1, 1.08 eV on Si and 6.74 eV on C, in the growth that favours each. At saturation the heat on Ti2 is 0.72 eV, with chemical potentials, counted from the elements at 0 K, of −0.33 eV for Cr and −1.41 eV for Ti, in equilibrium with solid TiC from the Materials Project, solid CrSi₂ from the Materials Project and solid Ti₂Cr₄Si₅ from the Materials Project. The higher that is, the less dissolves. r²SCAN puts the magnetic metal Cr too low in energy beside many of its compounds, so a heat that is counted from it may be some tenths of an eV too high, above all where the solute loses its moment.", "Relaxing moves the nearest atoms: 3 C by 0.02 Å inwards on average. By the cell's stress and the host's bulk modulus, each atom of Cr would shrink the crystal by 4.0 Å³, or 33% of a mean atom's volume. The Cr has a moment of 1.75 μB. A real solute's may fluctuate or be screened, which this calculation can't show, and its size and heat depend on it."]}, "run_times": {"this_property": ["Choice of a supercell: 1 s on 16 vCPUs (Intel Xeon).", "r²SCAN single point, 10 runs: from 6 s (12 atoms, 1,764 k-points) to 12 min (108 atoms, 196 k-points, spin-polarised) on 16 vCPUs, summing to 28 min.", "r²SCAN relaxation in a fixed cell, 11 runs (108 atoms, 18 k-points): from 45 s (5 steps) to 3.6 min (6 steps) on 16 vCPUs, summing to 19 min.", "r²SCAN single point (108 atoms, 196 k-points, spin-polarised): 61 min on 16 vCPUs (AMD EPYC).", "Together these used 29 vCPU-hours.", "Its runs, timed or not, include those on the perfect crystal, but not any shared ones behind its elements' energies and its competing phases."]}}